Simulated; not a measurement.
{"formula": "BeAl2O4", "space_group": "Pnma", "property": "refractive index and optical absorption", "method": {"name": "r²SCAN by independent particles, moved to HSE06's gap, without excitons, local fields, phonons or spin–orbit coupling", "program": "our DFT code", "known_error": "In our tests on 54 crystals with direct gaps over 1.2 eV, it missed the refractive index measured below the gap by 3% on average, while Abbe numbers were about a quarter too high, and absorption near the edge was often only half the measured."}, "notes": ["The onsets share the error of HSE06's gap. In our tests on 19 crystals other than halides to which it gave over 6 eV, HSE06 missed the measured gap, mostly an edge of absorption, by 0.65 eV on average, and was usually too narrow.", "The remaining notes are on the crystal's structure and ground state.", "The gap in r²SCAN is typically 20 to 30% too narrow, by our tests."], "structure": {"cell": {"a": 9.403, "b": 5.473, "c": 4.422}, "sites": [["Be", "4c", 0.0925, 0.25, 0.4328], ["Al", "4a", 0, 0, 0], ["Al", "4c", 0.2726, 0.25, 0.9948], ["O", "4c", 0.0903, 0.25, 0.7868], ["O", "4c", 0.4333, 0.25, 0.2411], ["O", "8d", 0.1632, 0.0157, 0.2568]], "relaxed_in": "r²SCAN", "starting_structure": "a measured one from the Crystallography Open Database"}, "values": {"refractive_index_at_long_wavelengths": 1.69, "electronic_permittivity": 2.86, "refractive_index_at_589_nm": 1.7, "refractive_index_at_589_nm_by_polarisation": {"along a": 1.7, "along b": 1.71, "along c": 1.7}, "birefringence_at_long_wavelengths": 0.007, "birefringence_at_589_nm": 0.007, "abbe_number": 98, "onset_of_direct_absorption_at_1_per_μm_eV": 8.37, "onset_above_band_gap_eV": 0.04, "onset_of_direct_absorption_at_10_per_μm_eV": 8.94, "direct_absorption_at_589_nm_per_μm": 0, "efficiency_of_an_ideal_solar_cell_0.5_μm_thick_by_direct_absorption_percent": 0.0}, "measured": ["Measured: refractive index 1.748 (chrysoberyl, natural mineral).", "Measured: refractive index 1.74 (chrysoberyl, at 589 nm, mean index).", "Measured: refractive index 1.75 (chrysoberyl, at 589 nm, single value).", "Measured: refractive index 1.76 (chrysoberyl, cymophane).", "Measured: refractive index 1.75 (at 589 nm).", "Measured: size of the birefringence 0.009 (chrysoberyl, single crystal, at 589 nm).", "Measured: size of the birefringence 0.009 (chrysoberyl, single crystal, natural gem).", "Measured: size of the birefringence 0.009 (chrysoberyl, single crystal, approximate)."], "ground_state": {"method": "r²SCAN", "program": "our DFT code", "energy_above_hull_meV_per_atom": 0, "magnetic_order": "none"}, "notes_on_the_results": {"notes": ["Every transition is moved up by 0.98 eV, which makes the least direct gap 8.33 eV, as in HSE06. That is also its band gap.", "The transition across r²SCAN's least direct gap, at Γ, is allowed: its Kane energy 2|p|²/m is 4.64 eV, as a mean over polarisations (14 along a, 0.00 along b and 0.00 along c).", "Some polarisation reaches 1 per μm at 8.33 eV, and at 8.55 eV all of them do, a spread of 0.22 eV. By axis, it is first reached at 8.33 eV along a, 8.51 eV along b and 8.55 eV along c.", "Up to 15 eV, the mean ε₂, smoothed, has a peak of 4.3 at 14.1 eV.", "The remaining notes are on the crystal's structure and ground state.", "An estimate puts this formula's other structure higher. It rests on a stored DFT result in ABINIT's r²SCAN, shifted by a fit to the scale of our DFT code's r²SCAN. Only the shift depends on a structure that a learned potential relaxed."]}, "run_times": {"this_property": ["Our DFT code, HSE06 single point with band energies (28 atoms, 30 k-points, bands at 4 k-points): 13 s on 16 vCPUs (AMD EPYC).", "Our DFT code, r²SCAN single point with independent-particle optics, 2 runs (28 atoms, 105 k-points): 25 s (1 k-point for the optics, 49 empty bands) and 4.4 min (68 empty bands) on 4 vCPUs (AMD EPYC).", "Together these used 23 vCPU-minutes."]}}